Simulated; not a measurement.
{"formula": "Rb2SrNpTe4", "space_group": "P2/m", "property": "relaxed structure and formation energy", "method": {"name": "r²SCAN+rVV10", "program": "dft", "known_error": "On compounds of Pa to Cm in our tests, with or without rVV10, it missed over 50 measured formation enthalpies by 0.07 to 0.08 eV per atom and 147 volumes by 2.2% on average."}, "notes": ["A learned potential took the relaxation's first steps, and DFT finished it. No distortion of lower symmetry was looked for, except any that an order of spins or orbitals brings, so the crystal may be unstable against one.", "The values with spin–orbit coupling rest on a further run, with no atom moved and the spins started along c. All the others leave it out. With Pa to Cm we haven't tested the coupling's effect on the formation energy against measurement, and it can differ much between functionals and between programs.", "The hull is built from a list of measured and predicted phases of these elements, in the same method. Most of those were relaxed by a learned potential and then loosely by DFT, which in a few left the potential's cell as it was.", "In our tests the cohesive energies of Th to Cm missed by up to 1 eV per atom.", "A label such as Rb1 counts that element's sites, in the structure's order.", "The formation energy is relative to bcc Rb, fcc Sr (ferromagnetic in r²SCAN+rVV10, unlike the real metal; the moments lower that metal by about 8 meV per Sr atom), α-Np and trigonal Te.", "Our list of phases has no other structure of this formula, so none was compared.", "A partly filled 5f shell has several states in r²SCAN, and a calculation can end in one that is up to 0.1 eV per atom above the lowest, with another gap and another ranking of the magnetic orders.", "The moments on neptunium are the spins alone, without the orbital moment, which opposes the spin and is usually as large or larger. The real moments on neptunium, and their order, may be quite different, or they may vanish.", "Neptunium has no stable isotope, so this crystal is radioactive.", "Its gap is called direct or indirect in the zone of the magnetic cell, which is twice as large as the crystal's primitive cell and folds its bands.", "r²SCAN+rVV10 can choose the wrong magnetic order, or give one to a crystal that really has none."], "caution": "Some of these results are doubtful; see the notes after them.", "structure": {"cell": {"a": 8.182, "b": 4.633, "c": 8.732, "beta": 107.2}, "sites": [["Rb", "1a", 0, 0, 0], ["Rb", "1e", 0.5, 0.5, 0], ["Sr", "1f", 0, 0.5, 0.5], ["Np", "1g", 0.5, 0, 0.5], ["Te", "2m", 0.2588, 0, 0.7069], ["Te", "2n", 0.2823, 0.5, 0.2983]], "relaxed_in": "r²SCAN+rVV10", "before_relaxation": {"source": "a calculated one from the Alexandria database", "space_group": "P2/m", "cell": {"a": 8.176, "b": 4.707, "c": 8.91, "beta": 107.51}, "sites": [["Rb", "1a", 0, 0, 0], ["Rb", "1e", 0.5, 0.5, 0], ["Sr", "1f", 0, 0.5, 0.5], ["Np", "1g", 0.5, 0, 0.5], ["Te", "2m", 0.2596, 0, 0.7049], ["Te", "2n", 0.2873, 0.5, 0.302]]}}, "values": {"formation_energy_eV_per_atom": -1.436, "energy_above_hull_meV_per_atom": 48, "cohesive_energy_eV_per_atom": 3.75, "band_gap_eV": 0.44, "gap_is_direct": false, "least_direct_gap_eV": 0.72, "density_g_per_cm3": 5.28, "volume_Å3_per_atom": 39.53, "magnetic_order": "antiferromagnetic", "kind_of_order_is_decided_in_this_method": true, "net_moment_μB_per_formula_unit": 0.0, "formation_energy_with_spin_orbit_eV_per_atom": -1.443, "band_gap_with_spin_orbit_eV": 0.5, "dimensions_of_bonding": 3, "is_polar": false, "nearest_neighbours_Å": {"Np–Te": 3.04, "Sr–Te": 3.29, "Rb–Te": 3.56}, "neighbours": {"Rb1": "6 Te (4 at 3.73 and 2 at 3.77 Å) [RbTe₆ octahedron, angles 77 to 103°]", "Rb2": "6 Te (2 at 3.56 and 4 at 3.58 Å) [RbTe₆ octahedron, angles 77 to 103°]", "Sr": "6 Te at 3.29 Å [SrTe₆ octahedron, angles 82 to 98°]", "Np": "6 Te (2 at 3.04 and 4 at 3.13 Å) [NpTe₆ octahedron, angles 84 to 96°]", "Te1": "1 Np at 3.04 Å, 2 Sr at 3.29 Å and 3 Rb (2 at 3.58 and 1 at 3.77 Å)", "Te2": "2 Np at 3.13 Å, 1 Sr at 3.29 Å and 3 Rb (1 at 3.56 and 2 at 3.73 Å)"}, "lowest_mixture_of_other_formulas": [{"formula": "RbNpTe2", "space_group": "R-3m", "share_of_atoms": 0.5, "formation_energy_eV_per_atom": -1.432, "structure_is_from": "Alexandria"}, {"formula": "Rb2Te2", "space_group": "Pbam", "share_of_atoms": 0.25, "formation_energy_eV_per_atom": -1.033, "structure_is_from": "the Materials Project"}, {"formula": "SrTe", "space_group": "Fm-3m", "share_of_atoms": 0.25, "formation_energy_eV_per_atom": -2.04, "structure_is_from": "the Materials Project"}], "energy_above_that_mixture_meV_per_atom": 48}, "notes_on_the_results": {"notes": ["Through its 6 Te, Sr shares edges with 2 Sr and 4 Np. Through its 6 Te, Np shares edges with 4 Sr and 2 Np. That count leaves out Rb.", "Spin–orbit coupling changes the gap by at most a third, and on average narrows the direct gaps by under a third of the least one, so the bands are taken not to be inverted by it.", "In r²SCAN+rVV10, a gap as narrow as this crystal's is often half the real one, or less."]}, "run_times": {"relaxation_and_ground_state": ["The learned potential PET-OMat, first guess at the structure, which DFT may not use (8 atoms): 8 s on 4 vCPUs (AMD EPYC).", "r²SCAN+rVV10 single point, 8 runs (8 atoms, spin-polarised): from 86 s (32 k-points) to 2.1 min (54 k-points, light settings) on 4 vCPUs (Intel Xeon), summing to 15 min.", "r²SCAN+rVV10 single point, 9 runs (spin-polarised): from 16 s (16 atoms, 18 k-points, light settings) to 1.7 min (16 atoms, 24 k-points, light settings) on 16 vCPUs, summing to 6.5 min.", "r²SCAN+rVV10 relaxation, 4 runs (spin-polarised): from 50 s (8 atoms, 140 k-points, 2 steps) to 1.7 min (8 atoms, 120 k-points, 2 steps) on 16 vCPUs, summing to 5.1 min.", "r²SCAN+rVV10 single point with band energies, 3 runs (16 atoms, spin-polarised): from 73 s (18 k-points, bands at 13 k-points) to 5.3 min (70 k-points, bands at 84 k-points) on 16 vCPUs (Intel Xeon), summing to 9.4 min.", "r²SCAN+rVV10+SOC single point with band energies, 2 runs (16 atoms, 18 k-points): 5.0 min (bands at 13 k-points) and 58 min (with a search for the band edges over many further k-points) on 16 vCPUs.", "Together these used 23 vCPU-hours."]}}